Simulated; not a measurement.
{"series": "Films of Lu2Ni2In (space group Cmmm) with diffuse faces", "what_changes": "the face and the current's direction", "about": "These values are gathered from the members' own records, and the series may have further members that aren't given here. A pair of members is compared in the methods that have both. The methods disagree on it if two put it in opposite orders, each by more than any stated margin, and it's otherwise too close to tell if one is within that margin. Signs are counted likewise. A percentage is null where the mean size is within the margin. Agreement between methods doesn't show that they're right.", "quantities": [{"quantity": "the resistivity at 10 nm and 295 K, in µΩ cm", "methods_and_checks": ["Plane-wave PAW DFT, on perfect crystals, each at its functional's own 0 K lattice. Each film or square line is a flawless single crystal at 295 K, with the bulk's bands, and with walls that are assumed to scatter every electron diffusely. Grain boundaries, liners, surface states and confinement are left out, so the narrowest widths only show that model's limit. It's solved in the relaxation-time approximation, in which each state takes the transport time of the nearest patch of the Fermi surface in the bulk's full Boltzmann solution for scattering by phonons. A mean is over 192 evenly spread orientations, as for long grains in series. This model passed its lab check on elemental metals' films. With diffuse faces the main method differed from 16 measured rises in resistivity of thin single-crystal films, of 6 elemental metals and nearly all from one laboratory, by 39% on average (12 too low), where our limit for passing is 50%, and gave about half of the one magnet's. It differed from 12 less certain values by a factor of 1.5 on average. An earlier study of this model missed a stricter limit on more films. Lines are unchecked. No compound has a firm check. The indices count a conventional cell whose a, b and c are 3.82, 13.96 and 3.57 Å."], "members": [{"member": "(001), with the current along [100]", "r²SCAN": 12.3, "PBEsol": 12.2, "RPBE": 13.3, "r²SCAN with spin–orbit coupling": 12.8}, {"member": "(001), with the current at right angles to [100]", "r²SCAN": 42.5, "PBEsol": 40.7, "RPBE": 40.4, "r²SCAN with spin–orbit coupling": 45.3}, {"member": "(100), with the current along [001]", "r²SCAN": 15.0, "PBEsol": 15.5, "RPBE": 16.0, "r²SCAN with spin–orbit coupling": 15.6}, {"member": "(100), with the current at right angles to [001]", "r²SCAN": 45.7, "PBEsol": 42.9, "RPBE": 42.6, "r²SCAN with spin–orbit coupling": 49.0}, {"member": "(010), with the current along [001]", "r²SCAN": 14.4, "PBEsol": 14.7, "RPBE": 15.5, "r²SCAN with spin–orbit coupling": 15.1}, {"member": "(010), with the current at right angles to [001]", "r²SCAN": 12.3, "PBEsol": 12.2, "RPBE": 13.7, "r²SCAN with spin–orbit coupling": 13.0}, {"member": "(110), with the current along [001]", "r²SCAN": 15.2, "PBEsol": 15.8, "RPBE": 16.3, "r²SCAN with spin–orbit coupling": 15.8}, {"member": "(110), with the current at right angles to [001]", "r²SCAN": 46.5, "PBEsol": 44.5, "RPBE": 44.2, "r²SCAN with spin–orbit coupling": 49.3}, {"member": "(101), with the current along [10-1]", "r²SCAN": 19.7, "PBEsol": 19.5, "RPBE": 21.2, "r²SCAN with spin–orbit coupling": 20.5}, {"member": "(101), with the current at right angles to [10-1]", "r²SCAN": 47.0, "PBEsol": 44.6, "RPBE": 44.3, "r²SCAN with spin–orbit coupling": 50.4}, {"member": "(011), with the current along [100]", "r²SCAN": 12.4, "PBEsol": 12.3, "RPBE": 13.5, "r²SCAN with spin–orbit coupling": 13.0}, {"member": "(011), with the current at right angles to [100]", "r²SCAN": 45.1, "PBEsol": 43.4, "RPBE": 43.0, "r²SCAN with spin–orbit coupling": 47.6}, {"member": "(111), with the current along [10-1]", "r²SCAN": 19.6, "PBEsol": 19.4, "RPBE": 21.0, "r²SCAN with spin–orbit coupling": 20.4}, {"member": "(111), with the current at right angles to [10-1]", "r²SCAN": 47.8, "PBEsol": 45.6, "RPBE": 45.3, "r²SCAN with spin–orbit coupling": 50.8}], "agreement": {"margin": 0.3, "all methods": {"on_each_member's_sign": {"agree": 14, "disagree": 0}, "on_each_pair's_order": {"agree": 83, "disagree": 1, "too_close_to_tell": 7}}, "PBEsol against r²SCAN": {"on_each_member's_sign": {"agree": 14, "disagree": 0}, "on_each_pair's_order": {"agree": 84, "disagree": 1, "too_close_to_tell": 6}, "mean_difference": -0.871, "mean_absolute_difference_as_percent_of_the_mean_size": 3.8, "mean_absolute_difference_in_changes_between_members_as_percent_of_their_mean_size": 7.8}, "RPBE against r²SCAN": {"on_each_member's_sign": {"agree": 14, "disagree": 0}, "on_each_pair's_order": {"agree": 84, "disagree": 1, "too_close_to_tell": 6}, "mean_difference": -0.371, "mean_absolute_difference_as_percent_of_the_mean_size": 6.2, "mean_absolute_difference_in_changes_between_members_as_percent_of_their_mean_size": 11.8}, "r²SCAN with spin–orbit coupling against r²SCAN": {"on_each_member's_sign": {"agree": 14, "disagree": 0}, "on_each_pair's_order": {"agree": 85, "disagree": 0, "too_close_to_tell": 6}, "mean_difference": 1.65, "mean_absolute_difference_as_percent_of_the_mean_size": 5.8, "mean_absolute_difference_in_changes_between_members_as_percent_of_their_mean_size": 7.5}}}]}